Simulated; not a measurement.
{"formula": "K7BiO2", "space_group": "Cmmm", "property": "Bader charges", "method": {"name": "r²SCAN+rVV10, with Bader's analysis of the density", "program": "our DFT code", "known_error": "In our tests on over 100 crystals, our DFT code's and VASP's mean charges of an element differed by 0.01 e in the median, and by about 0.3 e at most, in perchlorates, where our DFT code's match a calculation with all the electrons."}, "notes": ["A Bader charge is not an oxidation state: in a salt it's usually smaller, and in an alloy it also counts how the atoms share the space.", "Our own script averages the atoms' charges, and gives any maximum of the density on a bond between two like atoms of a non-metal or metalloid to those atoms.", "The values leave out spin–orbit coupling.", "The remaining notes are on the crystal's structure and ground state.", "The ground state's two gaps alone don't show whether spin–orbit coupling has inverted the bands.", "Without spin–orbit coupling, the gap in r²SCAN+rVV10 of a compound of Pb, Bi or Po can be far wider than the real one, as it is in PbTe and Bi₂Te₃."], "structure": {"cell": {"a": 8.225, "b": 13.677, "c": 5.428}, "sites": [["K", "2a", 0, 0, 0], ["K", "4j", 0, 0.2016, 0.5], ["K", "8p", 0.1847, 0.3556, 0], ["Bi", "2c", 0.5, 0, 0.5], ["O", "4i", 0, 0.1921, 0]], "relaxed_in": "r²SCAN+rVV10", "starting_structure": "a calculated one from the Alexandria database"}, "values": {"mean_charges_e": {"K": 0.73, "Bi": -2.04, "O": -1.53}, "mean_basin_volumes_Å3": {"K": 24.4, "Bi": 90.2, "O": 22.1}}, "ground_state": {"method": "r²SCAN+rVV10", "program": "our DFT code", "energy_above_hull_meV_per_atom": 54, "magnetic_order": "none"}, "run_times": {"this_property": ["Our DFT code, r²SCAN+rVV10 single point with Bader charges (10 atoms, 300 k-points): 18 s on 16 vCPUs (Intel Xeon)."]}}